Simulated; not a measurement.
{"formula": "ZrTi4N", "space_group": "C2/c", "property": "optical response and colour of a metal", "method": {"name": "r²SCAN", "program": "dft", "known_error": "In our tests on 21 metals, its reflectance near 633 nm missed the measured one by 4 percentage points in the median, but by 19 to 28 in copper, TiN and AuAl₂, and in an earlier test by 38 in VN."}, "notes": ["The spectrum is that of independent particles, without local fields or spin–orbit coupling. The free electrons' damping isn't calculated, but taken as 0.1 eV. The transitions between bands are smeared by 0.1 eV, and their lifetimes, which would smooth peaks and dips, are left out.", "A reflectance is a flat surface's at normal incidence, and the colour is that of its mirror reflection in daylight. They and ε are means over polarisations. The film is free-standing and has that mean ε, and the sunlight is AM1.5G. The sphere is far smaller than the wavelength, and a value for a range is a mean over photon energy.", "The lowest plasmon is taken as the first energy at which ε₁ rises through zero with an ε₂ under 2, or under 5 if that zero is sharp. The strongest peak of energy loss can lie far higher. Over 8 eV ε₁ often grazes zero, so the plasmon can be many eV wide, and another zero could have counted. Its energy hasn't been tested against measurement."], "values": {"unscreened_plasma_energy_of_free_electrons_eV": 1.74, "least_unscreened_plasma_energy_over_polarisations_eV": 1.47, "polarisation_of_plasmon_and_onset": "in the direction in which the crystal conducts best", "lowest_plasmon_eV": 16.44, "interband_onset_eV": null, "reflectance_percent": {"450 nm": 54, "550 nm": 56, "633 nm": 57, "650 nm": 57}, "permittivity_at_633_nm": {"ε1": 0.28, "ε2": 25}, "interband_ε2": {"0.5 eV": 83, "0.75 eV": 55, "1 eV": 40, "1.25 eV": 33, "1.5 eV": 29, "2 eV": 24, "3 eV": 15, "5 eV": 7.7}, "colour_CIELAB": {"L*": 80, "a*": -1, "b*": 2, "C*": 3}, "sunlight_absorbed_by_an_opaque_piece_percent": 41, "daylight_through_a_10_nm_film_percent": 20, "width_of_hyperbolic_range_eV": 0.0, "absorption_of_a_small_sphere_in_water_um2_per_um3": {"400 to 700 nm": 14, "700 to 1350 nm": 4.3}, "mean_interband_ε2_from_800_to_2500_nm": 45}, "structure": {"cell": {"a": 13.365, "b": 5.224, "c": 5.7, "beta": 105.36}, "sites": [["Zr", "4e", 0, 0.1026, 0.25], ["Ti", "8f", 0.1036, 0.4129, 0.9403], ["Ti", "8f", 0.2098, 0.0725, 0.6631], ["N", "4c", 0.25, 0.25, 0]], "relaxed_in": "r²SCAN", "starting_structure": "a calculated one from the Alexandria database"}, "ground_state": {"method": "r²SCAN", "program": "dft", "energy_above_hull_meV_per_atom": 54, "magnetic_order": "none"}, "notes_on_the_results": {"notes": ["The free electrons' plasma energy is 1.74 eV (2.2 at 11° from c, 1.5 along b and 1.5 at 26° from a). The plasmon is given for light polarised in the direction in which the crystal conducts best. That polarisation's ε₁ first rises through zero at 0.17 eV, but with an ε₂ of 186 that is too damped to count as a plasmon. The lowest zero that is sharp, or has little loss, is the plasmon at 16.44 eV.", "For light polarised in the direction in which the crystal conducts best, the ε₂ of the transitions between bands is already over 1 at 0.3 eV, the lowest energy that is looked at, so no onset is given. A clear window, in which it stays under 1 just above the plasmon, is looked for only where the plasmon lies under 5 eV.", "At 633 nm, by axis, ε is −2.1 + 26i at 10° from a, 1.2 + 25i along b and 1.8 + 24i at 26° from c. Depending on the polarisation, the reflectance runs from 55 to 59%, a contrast of 4 points.", "The absorption of a small sphere of it in water has no strong, clear peak between 0.5 and 5 eV, but rises to 67 μm² per μm³ by 5 eV. The sphere's plasmon needs ε₁ near −3.5 and a small ε₂.", "From 0.81 eV to 1.80 eV, ε₁ is negative for one polarisation and positive for another, and that is the widest of several such stretches. But to count as hyperbolic it has to be larger in size than ε₂ in both, and no such range is 0.05 eV wide. Within that stretch it comes nearest at 1.08 eV, where ε is −8.1 + 40i at 21° from c and 9.9 + 29i at 36° from a."]}, "run_times": {"this_property": ["r²SCAN single point with independent-particle optics (12 atoms, 360 k-points, 108 empty bands): 16 min on 16 vCPUs (AMD EPYC)."]}}